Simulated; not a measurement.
{"formula": "Cu2InBS4", "space_group": "I-4", "property": "piezoelectric response", "method": {"name": "r²SCAN, from the Berry phases and stresses of strained cells, the Born charges and the vibrations at Γ, at 0 K", "program": "dft", "known_error": "In our tests of r²SCAN on three crystals like wurtzite, d₃₃ was 2 to 20% from the measured one, and a soft crystal's coefficients, or those whose electrons' and atoms' parts largely cancel, can be much further off."}, "notes": ["The coefficients are the independent ones of one domain, in Voigt's notation, with x along a and y in the plane of a and b. e is for a held strain, and d for a free crystal.", "The remaining notes are on the crystal's structure and ground state.", "r²SCAN puts Cu's and Ag's filled d levels too high, so such a compound's gap is typically 0.6 to 1.1 eV too narrow, and can close."], "values": {"largest_longitudinal_e_C_per_m2": 0.28, "largest_longitudinal_d_pC_per_N": 3.0, "largest_shear_d_pC_per_N": 5.6, "size_of_hydrostatic_d_pC_per_N": 0.0, "largest_longitudinal_g_mV_m_per_N": 32.0, "largest_thickness_coupling_k2_percent": 0.6, "largest_shear_thickness_coupling_k2_percent": 1.7, "largest_clamped_film_e31f_C_per_m2": 0.31, "largest_harvesting_figure_GPa": 1.0, "e_C_per_m2": {"e14": -0.28, "e15": -0.06, "e31": -0.09, "e36": -0.15}, "d_pC_per_N": {"d14": -5.5, "d15": -1.2, "d31": -1.7, "d36": -3.2}, "elastic_constants_GPa": {"C11": 125, "C12": 69.1, "C13": 77.4, "C33": 133, "C44": 50.8, "C66": 48.9, "C16": -2.4}}, "structure": {"cell": {"a": 5.22, "c": 10.256}, "sites": [["Cu", "2a", 0, 0, 0], ["Cu", "2c", 0, 0.5, 0.25], ["In", "2b", 0, 0, 0.5], ["B", "2d", 0, 0.5, 0.75], ["S", "8g", 0.2027, 0.2654, 0.8564]], "relaxed_in": "r²SCAN", "starting_structure": "a calculated one, made by putting other elements into a structure from the Materials Project or the Crystallography Open Database and relaxing it with the learned potential PET-OMat"}, "ground_state": {"method": "r²SCAN", "program": "dft", "energy_above_hull_meV_per_atom": 27, "magnetic_order": "none"}, "notes_on_the_results": {"notes": ["The longitudinal e is largest in size along (x, y, z) = (0.66, 0.49, 0.58), at −0.28 C/m². Of that, +0.65 comes from the electrons with the atoms held, and −0.93 from the atoms' shifts.", "A plate's most nearly longitudinal thickness vibration has a coupling k² of up to 0.6%, with the plate's normal along (x, y, z) = (0.68, 0.48, 0.55). Along it, the static permittivity with the cell held is 10.3, and the stiffness against stretching is 157 GPa. A shear thickness vibration's k² is up to 1.7%, with the normal along (x, y, z) = (0.78, 0.63, 0.00). Its motion is along (x, y, z) = (0.00, 0.00, 1.00), with an e of 0.29 C/m² in size and a stiffness at zero field of 50.8 GPa. The static permittivity along that normal is 10.3.", "In a film that its substrate holds in the plane, the transverse coefficient e₃₁,f, which is the charge on its faces for a stretch in the plane, is up to 0.31 C/m² in size, with the film's normal along (x, y, z) = (0.73, 0.39, 0.56). With that normal, e₃₁,f is +0.31 C/m² for a stretch along (x, y, z) = (−0.18, −0.69, 0.70), against +0.16 for one across that. Of the +0.31, −0.58 comes from the electrons with the atoms held, and +0.89 from the atoms' shifts, to which the vibration at 189 cm⁻¹ (58% S and 28% Cu, by kinetic energy) gives +0.46. The harvesting figure e₃₁,f²/ε is up to 1.0 GPa, with the normal along (x, y, z) = (0.73, 0.39, 0.57), where the film's relative permittivity is 10.3.", "In size, the largest longitudinal d is 3.0 pC/N, along (x, y, z) = (0.68, 0.45, 0.58). The largest voltage coefficient g of a plate with electrodes on its faces, which is d over the free crystal's permittivity, both along its normal, is 32.0 mV m/N, along (x, y, z) = (0.68, 0.45, 0.58). The largest shear coefficient of any cut is 5.6 pC/N in size, with the field along (x, y, z) = (0.11, 0.99, 0.00), and the shear in the plane normal to the field. The crystal isn't polar, so an equal pressure on all sides gives no polarisation."]}, "run_times": {"this_property": ["r²SCAN DFPT Γ-point phonons, permittivity and Born charges with their ground state (8 atoms, 5×5×5 k-mesh, further k-points of its own for the field's response): 46 s on 16 vCPUs (AMD EPYC).", "r²SCAN single point with Berry-phase polarisation, 3 runs (8 atoms, 7×7×7 k-mesh): 30 to 49 s each on 4 vCPUs (AMD EPYC), summing to 2.1 min.", "r²SCAN single point with Berry-phase polarisation, 2 runs (8 atoms, 7×7×7 k-mesh): 25 to 54 s each on 16 vCPUs (AMD EPYC).", "Together these used 42 vCPU-minutes."]}}